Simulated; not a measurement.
{"formula": "Li4Ni2(HPO4)3(PO4)", "space_group": "P1", "property": "Bader charges", "method": {"name": "r²SCAN+U (U = 2.4 eV on Ni), with Bader's analysis of the density", "program": "our DFT code", "known_error": "In our tests on over 100 crystals, our DFT code's and VASP's mean charges of an element differed by 0.01 e in the median, and by about 0.3 e at most, in perchlorates, where our DFT code's match a calculation with all the electrons."}, "notes": ["Sites are numbered by element in the order of the structure's list, and are given only where an element's atoms differ by 0.05 e or more.", "A Bader charge is not an oxidation state: in a salt it's usually smaller, and in an alloy it also counts how the atoms share the space.", "Our own script averages the atoms' charges, and gives any maximum of the density on a bond between two like atoms of a non-metal or metalloid to those atoms.", "The remaining notes are on the crystal's structure and ground state.", "In our tests on oxides of divalent Mn or Ni, the gap in r²SCAN with a U was mostly too narrow, by up to 1.8 eV.", "r²SCAN+U can choose the wrong magnetic order, or give one to a crystal that really has none."], "structure": {"cell": {"a": 4.876, "b": 7.432, "c": 8.025, "alpha": 90.96, "beta": 91.69, "gamma": 101.6}, "sites": [["Li", "1a", 0, 0, 0], ["Li", "1a", 0.2308, 0.319, 0.747], ["Li", "1a", 0.4846, 0.4704, 0.2207], ["Li", "1a", 0.7598, 0.8433, 0.5262], ["Ni", "1a", 0.1181, 0.1572, 0.3732], ["Ni", "1a", 0.6243, 0.6565, 0.8748], ["H", "1a", 0.0734, 0.6342, 0.4701], ["H", "1a", 0.1613, 0.6721, 0.2314], ["H", "1a", 0.584, 0.1396, 0.8602], ["P", "1a", 0.2555, 0.9128, 0.7196], ["P", "1a", 0.5009, 0.9063, 0.2025], ["P", "1a", 0.7355, 0.4098, 0.5429], ["P", "1a", 0.9892, 0.3939, 0.0237], ["O", "1a", 0.0165, 0.82, 0.8241], ["O", "1a", 0.0774, 0.3572, 0.2036], ["O", "1a", 0.1573, 0.9579, 0.5463], ["O", "1a", 0.2379, 0.4953, 0.9292], ["O", "1a", 0.2753, 0.0191, 0.1823], ["O", "1a", 0.3518, 0.7095, 0.2764], ["O", "1a", 0.3822, 0.1019, 0.8105], ["O", "1a", 0.4797, 0.7944, 0.6981], ["O", "1a", 0.5033, 0.3291, 0.4182], ["O", "1a", 0.6193, 0.4552, 0.7098], ["O", "1a", 0.6187, 0.861, 0.0359], ["O", "1a", 0.7302, 0.9809, 0.3304], ["O", "1a", 0.7753, 0.5234, 0.0504], ["O", "1a", 0.8704, 0.6064, 0.4649], ["O", "1a", 0.8652, 0.2143, 0.9311], ["O", "1a", 0.9664, 0.3014, 0.5611]], "relaxed_in": "r²SCAN+U (U = 2.4 eV on Ni)", "starting_structure": "a calculated one from the Alexandria database"}, "values": {"mean_charges_e": {"Li": 0.91, "Ni": 1.52, "H": 0.65, "P": 3.88, "O": -1.51}, "charges_of_unlike_sites_e": {"Ni1": 1.48, "Ni2": 1.57, "H1": 0.64, "H2": 0.62, "H3": 0.69, "O1": -1.56, "O2": -1.48, "O3": -1.53, "O4": -1.56, "O5": -1.54, "O6": -1.43, "O7": -1.53, "O8": -1.45, "O9": -1.55, "O10": -1.49, "O11": -1.5, "O12": -1.55, "O13": -1.4, "O14": -1.44, "O15": -1.57, "O16": -1.55}, "mean_basin_volumes_Å3": {"Li": 3.0, "Ni": 8.5, "H": 1.8, "P": 2.8, "O": 14.9}}, "ground_state": {"method": "r²SCAN+U", "program": "our DFT code", "energy_above_hull_meV_per_atom": 47, "magnetic_order": "antiferromagnetic"}, "run_times": {"this_property": ["Our DFT code, r²SCAN+U single point with Bader charges (58 atoms, 80 k-points, spin-polarised): 13 min on 16 vCPUs (Intel Xeon)."]}}